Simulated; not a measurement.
{"formula": "Cu2Ag2Au3", "space_group": "Cmmm", "property": "electric field gradients and quadrupole couplings", "method": {"name": "r²SCAN", "program": "dft", "known_error": "These runs use's own PAW data, which differ from the ground state's."}, "notes": ["The gradients are for atoms at rest. Vzz is the tensor's principal value of largest size. A coupling is the size of eQVzz/h, for the isotope's tabulated quadrupole moment Q (Stone, IAEA, INDC(NDS)-0833, 2021). A site's number counts its element's sites in the structure's order.", "Spin–orbit coupling is left out, which can move the gradients at and beside Au. In our tests it moved some heavy elements' by next to nothing, and Bi's in Bi₂Se₃ by over half."], "caution": "Some of these results are doubtful; see the notes after them.", "structure": {"cell": {"a": 2.863, "b": 27.69, "c": 2.827}, "sites": [["Cu", "4i", 0, 0.0648, 0], ["Ag", "4i", 0, 0.2065, 0], ["Au", "2c", 0.5, 0, 0.5], ["Au", "4j", 0, 0.3708, 0.5]], "relaxed_in": "r²SCAN", "starting_structure": "a calculated one from the Alexandria database"}, "values": {"sites": {"Cu": {"Vzz_1e21_V_per_m2": -1.0, "asymmetry": 0.15, "isotope": "63Cu", "quadrupole_coupling_size_MHz": 5.31, "highest_NQR_line_MHz": 2.66}, "Ag": {"Vzz_1e21_V_per_m2": -1.79, "asymmetry": 0.88}, "Au1": {"Vzz_1e21_V_per_m2": 6.57, "asymmetry": 0.27, "Vzz_axis": "along b", "isotope": "197Au", "quadrupole_coupling_size_MHz": 86.9, "highest_NQR_line_MHz": 44.0}, "Au2": {"Vzz_1e21_V_per_m2": 6.64, "asymmetry": 0.47, "Vzz_axis": "along b", "isotope": "197Au", "quadrupole_coupling_size_MHz": 87.8, "highest_NQR_line_MHz": 45.4}}}, "ground_state": {"method": "r²SCAN", "program": "dft", "energy_above_hull_meV_per_atom": 40, "magnetic_order": "none"}, "notes_on_the_results": {"notes": ["By Löwdin's projections in the DFT code, Au1's d orbitals hold 9.76 electrons, and dxy + dx²−y² − (dxz + dyz)/2 − dz² is −0.02, with z along the axis of Vzz; Au2's d orbitals hold 9.77 electrons, and dxy + dx²−y² − (dxz + dyz)/2 − dz² is −0.02, with z along the axis of Vzz. These counts move charge from anions to cations, so they compare only between sites with like neighbours, and to about 0.03 electron. A positive imbalance makes Vzz more positive, but uneven p orbitals, which aren't counted, often outweigh it.", "The gradient at Au1 and Au2 is less sure than the known error says. Those of linear gold(I) were 11 to 38% too small, and those of square-planar gold(III) up to 1.9 mm/s off, most of all where the measured one is near zero.", "At Cu and Ag, a coarser mesh of k-points may change the gradient by up to a quarter, or by 0.04 × 10²¹ V/m² where it is small.", "Where the asymmetry is near 1, Vzz's sign and axis say little."]}, "run_times": {"this_property": ["r²SCAN single point with electric field gradients (7 atoms, 3,360 k-points): 4.2 min on 4 vCPUs (Intel Xeon).", "r²SCAN single point with electric field gradients on a coarser k-mesh as a check (7 atoms, 1,824 k-points): 87 s on 4 vCPUs (Intel Xeon).", "r²SCAN single point (7 atoms, 784 k-points): 45 s on 4 vCPUs (AMD EPYC).", "Together these used 25 vCPU-minutes."]}}